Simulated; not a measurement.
{"formula": "Fe7C3", "space_group": "Pnma", "property": "the elastic constants, and the bulk, shear and Young's moduli", "method": {"name": "small strains, starting from the crystal as relaxed in LAK", "program": "VASP 6.6.1", "run_in": "LAK", "as_run": ["VASP strained the relaxed crystal, in LAK."], "in_general": "The cell is strained slightly along each independent direction, its atoms are relaxed, and the elastic constants are read from the stresses, in the ground state's own method and magnetic order. The moduli are Hill's means for a dense polycrystal at 0 K. They say how a perfect crystal gives at first, and nothing of when it yields or breaks. Our DFT code, VASP or ABINIT gives the forces and stresses, and our own scripts fit the constants to them. Outside our DFT code they also relax the atoms, and they correct VASP's stress for its cutoff."}, "notes": ["VASP strained the relaxed crystal, in LAK."], "values": {"bulk_modulus_in_GPa": null, "shear_modulus_in_GPa": null, "Young's_modulus_in_GPa": null}, "structure": {"cell": {"a": 4.526, "b": 7.01, "c": 12.163}, "sites": [["Fe", "4c", 0.0639, 0.25, 0.1252], ["Fe", "4c", 0.2492, 0.25, 0.9175], ["Fe", "4c", 0.2461, 0.25, 0.7069], ["Fe", "8d", 0.065, 0.0648, 0.3125], ["Fe", "8d", 0.2499, 0.5668, 0.0234], ["C", "4c", 0.4775, 0.25, 0.0634], ["C", "8d", 0.024, 0.0295, 0.8414]], "relaxed_in": "LAK", "starting_structure": "a calculated one from the Materials Project"}, "notes_on_the_results": {"notes": ["Stiffness: no result. A strained cell's calculation didn't finish."]}, "run_times": {"this_calculation": ["The learned potential PET-OMat, finite-difference Hessian to precondition DFT's relaxation (40 atoms): 25 s on 4 vCPUs (AMD EPYC).", "VASP, LAK relaxation in a fixed cell for the elastic constants, unfinished (40 atoms, 280 k-points, spin-polarised): 20 h on 32 vCPUs (Intel Xeon).", "Together these used 640 vCPU-hours."]}}